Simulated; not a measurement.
{"formula": "Ba2Zn2Si", "space_group": "C2/m", "property": "relaxed structure and formation energy", "method": {"name": "r²SCAN", "program": "dft", "known_error": "On alloys and other crystals with few anions or none in our tests, it missed measured formation enthalpies by 0.05 eV per atom and volumes by 1.5% on average. Its competing phases and elements may have used any of our builds. Put on one zero, their energies agreed within 0.13 meV per atom in nine of ten, but about one magnetic run in fifty ended in another state."}, "notes": ["A learned potential took the relaxation's first steps, and DFT finished it. No distortion of lower symmetry was looked for, except any that an order of spins or orbitals brings, so the crystal may be unstable against one.", "The hull is built from a list of measured and predicted phases of these elements, in the same method. Most of those were relaxed by a learned potential and then loosely by DFT, which in a few left the potential's cell as it was.", "The states at the Fermi level are averaged over about 0.1 eV.", "A label such as Ba1 counts that element's sites, in the structure's order.", "The formation energy is relative to bcc Ba, hcp Zn and diamond Si.", "Our list of phases has no other structure of this formula, so none was compared."], "caution": "Some of these results are doubtful; see the notes after them.", "structure": {"cell": {"a": 12.474, "b": 4.35, "c": 12.108, "beta": 111.84}, "sites": [["Ba", "4i", 0.0965, 0, 0.3975], ["Ba", "4i", 0.3049, 0, 0.8701], ["Zn", "4i", 0.0356, 0, 0.907], ["Zn", "4i", 0.3728, 0, 0.3555], ["Si", "4i", 0.4323, 0, 0.1781]], "relaxed_in": "r²SCAN", "before_relaxation": {"source": "a calculated one from the Alexandria database", "space_group": "C2/m", "cell": {"a": 12.554, "b": 4.391, "c": 12.134, "beta": 111.98}, "sites": [["Ba", "4i", 0.0979, 0, 0.3967], ["Ba", "4i", 0.3043, 0, 0.8697], ["Zn", "4i", 0.0364, 0, 0.9068], ["Zn", "4i", 0.3746, 0, 0.3591], ["Si", "4i", 0.4312, 0, 0.1776]]}}, "values": {"formation_energy_eV_per_atom": -0.328, "energy_above_hull_meV_per_atom": 49, "cohesive_energy_eV_per_atom": 2.66, "band_gap_eV": 0.0, "states_at_fermi_level_per_eV_per_atom": 0.55, "unenhanced_sommerfeld_coefficient_mJ_per_K2_per_mol_of_atoms": 1.3, "density_g_per_cm3": 4.72, "volume_Å3_per_atom": 30.49, "magnetic_order": "ferromagnetic", "kind_of_order_is_decided_in_this_method": false, "net_moment_μB_per_formula_unit": 0.17, "dimensions_of_bonding": 3, "is_polar": false, "nearest_neighbours_Å": {"Zn–Si": 2.5, "Ba–Zn": 3.42}, "neighbours": {"Ba1": "6 Zn at 3.42 to 3.67 Å, 2 Si at 3.45 Å and 7 Ba at 4.05 to 4.44 Å", "Ba2": "7 Zn (2 at 3.46, 2 at 3.50 and 3 at 3.55 Å) and 4 Si (1 at 3.47 and 3 at 3.54 Å)", "Zn1": "2 Si at 2.50 Å, 1 Zn at 2.71 Å and 6 Ba at 3.43 to 3.55 Å", "Zn2": "1 Si at 2.52 Å and 7 Ba at 3.42 to 3.67 Å", "Si": "3 Zn (2 at 2.50 and 1 at 2.52 Å) and 6 Ba (2 at 3.45, 1 at 3.47 and 3 at 3.54 Å)"}, "lowest_mixture_of_other_formulas": [{"formula": "Ba2Si", "space_group": "Pnma", "share_of_atoms": 0.4, "formation_energy_eV_per_atom": -0.448, "structure_is_from": "the Materials Project"}, {"formula": "BaZn5", "space_group": "Cmcm", "share_of_atoms": 0.4, "formation_energy_eV_per_atom": -0.26, "structure_is_from": "the Materials Project"}, {"formula": "BaZnSi", "space_group": "P6_3/mmc", "share_of_atoms": 0.2, "formation_energy_eV_per_atom": -0.468, "structure_is_from": "the Materials Project"}], "energy_above_that_mixture_meV_per_atom": 49}, "notes_on_the_results": {"notes": ["The relaxed crystal is itself among the listed phases, one from Alexandria.", "The magnetic order is undecided, since a rougher run with opposed spins, which are slight within the atomic spheres, ended near or below parallel spins and wasn't followed up. DFT often gives a metal weak moments that the real one lacks, so this one's may not be real."]}, "run_times": {"relaxation_and_ground_state": ["The learned potential PET-MAD, first guess at the structure, which DFT may not use (10 atoms): 11 s on 4 vCPUs (AMD EPYC).", "r²SCAN single point, 2 runs (10 atoms): 13 s (135 k-points, light settings) and 33 s (36 k-points, spin-polarised) on 4 vCPUs (AMD EPYC).", "r²SCAN single point, 10 runs (spin-polarised): from 11 s to 44 s (both of those: 10 atoms, 135 k-points, light settings) on 16 vCPUs (AMD EPYC), summing to 3.4 min.", "r²SCAN relaxation, 2 runs (10 atoms, 135 k-points, spin-polarised, 6 steps): 38 to 39 s each on 16 vCPUs (AMD EPYC).", "r²SCAN single point with band energies (10 atoms, 288 k-points, bands at 218 k-points, spin-polarised): 45 s on 16 vCPUs (AMD EPYC).", "Together these used 91 vCPU-minutes."]}}